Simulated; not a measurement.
{"formula": "KSi2P3", "space_group": "C2/c", "property": "Bader charges", "method": {"name": "r²SCAN, with Bader's analysis of the density", "program": "our DFT code", "known_error": "In our tests on over 100 crystals, our DFT code's and VASP's mean charges of an element differed by 0.01 e in the median, and by about 0.3 e at most, in perchlorates, where our DFT code's match a calculation with all the electrons."}, "notes": ["Sites are numbered by element in the order of the structure's list, and are given only where an element's atoms differ by 0.05 e or more.", "A Bader charge is not an oxidation state: in a salt it's usually smaller, and in an alloy it also counts how the atoms share the space.", "Our own script averages the atoms' charges, and gives any maximum of the density on a bond between two like atoms of a non-metal or metalloid to those atoms.", "The remaining notes are on the crystal's structure and ground state.", "The gap in r²SCAN is typically 20 to 30% too narrow, by our tests."], "structure": {"cell": {"a": 10.17, "b": 10.169, "c": 21.15, "beta": 96.91}, "sites": [["K", "8f", 0.0791, 0.1877, 0.0678], ["K", "8f", 0.1703, 0.4371, 0.432], ["Si", "4e", 0, 0.0605, 0.25], ["Si", "4e", 0, 0.5643, 0.25], ["Si", "8f", 0.0311, 0.1876, 0.874], ["Si", "8f", 0.2191, 0.4376, 0.6265], ["Si", "8f", 0.2481, 0.1876, 0.75], ["P", "8f", 0.0786, 0.3129, 0.5637], ["P", "8f", 0.1019, 0.4306, 0.185], ["P", "8f", 0.1155, 0.0554, 0.6838], ["P", "8f", 0.1345, 0.1942, 0.3151], ["P", "8f", 0.1487, 0.3197, 0.8162], ["P", "8f", 0.1719, 0.0624, 0.9364]], "relaxed_in": "r²SCAN", "starting_structure": "a measured one from the Crystallography Open Database"}, "values": {"mean_charges_e": {"K": 0.81, "Si": 2.08, "P": -1.66}, "charges_of_unlike_sites_e": {"Si1": 2.03, "Si2": 2.03, "Si3": 2.13, "Si4": 2.13, "Si5": 2.03}, "mean_basin_volumes_Å3": {"K": 21.9, "Si": 8.8, "P": 32.0}}, "ground_state": {"method": "r²SCAN", "program": "our DFT code", "energy_above_hull_meV_per_atom": 0, "magnetic_order": "none"}, "run_times": {"this_property": ["Our DFT code, r²SCAN single point with Bader charges (48 atoms, 48 k-points): 41 s on 16 vCPUs (AMD EPYC)."]}}